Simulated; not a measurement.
{"material": "amorphous SiO₂/largely crystalline HfO₂ with an oxide layer of 75% Be and 25% Ce", "family": "dipole layers between amorphous silica and largely crystalline hafnia", "design": {"dopant": "Be", "codopant": "Ce", "share": 25}, "added_cations_1e14_per_cm2": {"Be": 5.44, "Ce": 1.81}, "method": "Learned potentials made this structure. NEP89 quenched the two films, and PET-MAD relaxed them, and then, with every mass set to 25 u, melted the middle of the stack at 5000 K, held it at 3200 K for 4.5 ps, cooled it to 1400 K in 9 ps and then to 100 K, and relaxed it. r²SCAN at 500 eV (PAW, Γ point, dipole correction) then relaxed it for up to 12 steps, towards 0.12 eV/Å. Atoms tagged 0 stayed where the potentials put them, and those tagged 2 moved as one body. The undoped stacks' and crystalline oxides' values were calculated beforehand in the DFT code, with the same PAW files. A threshold shift is the vacuum step of a blank, which is the same stack with a layer of HfO₂, less this stack's.", "check_against_measurements": "This method missed its check: for six elements, differences between mean shifts were 0.32 V off, where 0.25 was allowed and predicting no change gives 0.44. That supports a large change's direction, and not its size. The other quantities are unchecked. No measured shift was compared for Be. No measured shift was compared for Ce.", "limits": "There is no silicon channel, gate metal or fixed charge, and the layer was put at the interface by hand. The potentials have no explicit long-range electrostatics. PET-MAD's energies favour large dipoles more than r²SCAN's do, so it probably exaggerates differences between layers. The slab's free faces can set its gap. The melt's height is fixed by an assumed volume for each oxide, which the added thickness mostly repeats.", "note": "This is one small glass. Its step scatters from glass to glass by 0.6 to 1.2 V, depending on the layer, so only the mean of many is a prediction. A state's shares are as the DFT code divides it among the atoms, and another division would give other shares.", "zero_of_the_shifts": "The blank only adds HfO₂ to HfO₂, which should shift nothing, yet its vacuum step lies 0.26 ± 0.05 V from that of the stack with no layer, for an unknown cause. So the zero of these shifts is unsure by about that much, and those from the blank were mostly more negative than the measured ones. This layer's mean shift is negative from the blank and positive from the stack with no layer, so the calculation doesn't show which way it moves a threshold.", "threshold_shift_of_all_cells_V": {"mean": -0.1, "standard_error": 0.067, "cells": 124, "mean_from_the_stack_with_no_layer": 0.153}, "r2SCAN": {"vacuum_step_hafnia_less_silica_eV": -1.498, "slab_gap_eV": 1.637, "highest_filled_state_shares": {"O": 0.95, "Si": 0.0, "Hf": 0.05, "Be": 0.0, "Ce": 0.0}, "lowest_empty_state_shares": {"O": 0.04, "Si": 0.0, "Hf": 0.0, "Be": 0.0, "Ce": 0.96}, "threshold_shift_V": 0.208, "largest_force_left_eV_per_angstrom": 0.056, "dopants": {"Be": {"effective_coordination_number": 3.26, "oxygen_bond_angstrom": 1.582, "share_of_its_oxygens_on_Si": 0.21, "share_of_its_oxygens_on_Hf": 0.57}, "Ce": {"effective_coordination_number": 3.92, "oxygen_bond_angstrom": 2.178, "share_of_its_oxygens_on_Si": 0.11, "share_of_its_oxygens_on_Hf": 0.67}}, "Si_O_Si_bridges": 41, "oxygens_on_one_Si": 14, "O_O_bonds": 0}, "structure_from_the_learned_potentials": {"cell_angstrom": [10.5, 10.5, 28.0], "elements": "O Si O Si O O O Si Si Si Si O O O O O O O Si O O O O O O O O Si Si O O O Si Si Si Si O O O O O Si O Si Si O O Si O O O Si Si Si O O Si O O O O O O O O O O Si Si O O Si O O O Hf Hf O O O O Hf Hf O O Hf O O O Hf Hf O Hf O O O O O O Hf Hf Hf O Hf Hf O O O O O O O O O Hf Hf Hf O O O O Hf Hf O O O Hf O O Hf O Hf Hf O Hf O O O O Hf O O O O O Be O Ce O Be O Be O O O O Be O Be Be Ce O", "tags": "000111001000100001110011001000101100001100001110000111111100111110111110122111221122221221111121112222111211111111122221222222111121212122122222111111111111111111", "positions_angstrom": [[5.39, 8.342, 5.726], [2.246, 3.444, 5.81], [2.34, 6.485, 7.794], [3.603, 8.949, 10.836], [9.052, 5.229, 10.526], [4.585, 7.864, 14.647], [1.194, 2.421, 5.093], [0.856, 8.887, 6.309], [7.71, 4.489, 10.013], [4.861, 2.137, 6.425], [2.404, 6.354, 6.165], [0.125, 1.775, 7.418], [9.347, 10.066, 10.46], [1.341, 10.381, 5.871], [5.27, 7.155, 8.042], [6.27, 3.005, 6.437], [5.158, 4.375, 8.285], [3.114, 3.808, 9.715], [2.065, 1.089, 10.951], [9.39, 1.514, 12.388], [3.773, 2.955, 5.518], [7.704, 4.504, 8.32], [6.304, 9.027, 13.287], [4.706, 5.346, 15.285], [3.962, 6.274, 5.796], [1.108, 8.76, 7.906], [2.483, 8.085, 10.0], [6.443, 4.4, 7.29], [5.823, 9.786, 6.34], [7.312, 9.922, 5.751], [6.895, 7.419, 15.503], [1.628, 7.661, 5.57], [5.53, 5.06, 12.218], [6.622, 1.749, 10.687], [0.986, 2.712, 8.398], [5.941, 8.342, 8.898], [6.418, 5.698, 6.297], [5.719, 9.681, 7.969], [6.639, 1.742, 14.846], [3.293, 0.064, 10.663], [4.353, 1.982, 7.976], [0.433, 1.247, 5.914], [5.031, 0.62, 5.866], [8.786, 10.09, 6.304], [9.88, 0.043, 11.931], [7.511, 8.428, 9.318], [5.055, 8.557, 10.21], [1.553, 7.498, 8.808], [9.752, 8.802, 6.041], [9.444, 0.815, 5.452], [1.853, 4.984, 5.475], [2.683, 3.989, 11.268], [0.111, 5.136, 10.098], [8.975, 5.174, 14.523], [0.994, 0.206, 11.768], [2.436, 2.458, 11.856], [7.939, 1.192, 15.734], [5.245, 2.498, 10.287], [0.121, 3.906, 9.045], [8.699, 10.322, 7.919], [7.023, 0.535, 9.739], [6.41, 5.118, 10.818], [5.745, 6.444, 13.036], [0.392, 6.601, 9.472], [1.501, 1.685, 9.551], [2.088, 3.343, 7.409], [1.253, 4.797, 11.245], [8.171, 9.949, 9.383], [4.439, 3.166, 9.062], [7.767, 2.948, 10.566], [5.942, 3.795, 13.203], [5.295, 6.881, 6.44], [8.685, 4.386, 13.159], [7.738, 0.556, 22.903], [7.409, 9.306, 21.09], [4.541, 5.611, 18.832], [7.898, 2.535, 13.222], [0.619, 7.594, 19.313], [10.178, 0.56, 22.852], [4.881, 9.312, 20.894], [3.711, 7.412, 18.577], [1.827, 2.302, 18.652], [1.047, 4.055, 21.379], [2.486, 4.054, 22.905], [4.928, 7.56, 22.852], [8.883, 5.806, 22.479], [8.82, 4.411, 18.41], [7.737, 4.055, 22.907], [2.16, 2.305, 21.091], [5.005, 2.273, 18.718], [7.244, 7.829, 17.432], [2.901, 9.349, 15.584], [7.23, 4.231, 17.387], [6.09, 4.004, 19.267], [2.487, 0.554, 22.905], [8.37, 9.543, 18.262], [0.994, 0.555, 14.953], [0.831, 0.485, 19.116], [7.41, 2.307, 21.092], [3.632, 5.805, 22.48], [3.633, 9.304, 22.479], [6.297, 4.057, 21.38], [7.786, 4.72, 15.558], [10.307, 5.652, 18.779], [10.361, 9.26, 18.558], [2.159, 9.306, 21.09], [1.149, 5.805, 17.36], [6.187, 7.891, 19.248], [9.428, 9.395, 12.969], [3.534, 3.783, 18.701], [0.929, 3.995, 19.329], [5.669, 9.346, 17.112], [2.867, 3.868, 14.704], [7.773, 1.516, 17.31], [4.858, 3.251, 14.918], [1.046, 0.556, 21.379], [8.883, 2.306, 22.48], [10.178, 4.061, 22.849], [10.132, 2.313, 20.895], [0.537, 8.872, 16.623], [7.738, 7.555, 22.904], [1.047, 7.556, 21.377], [8.883, 9.305, 22.479], [2.487, 7.554, 22.903], [10.131, 9.315, 20.893], [10.131, 5.814, 20.894], [4.628, 9.172, 18.776], [3.902, 4.815, 11.964], [7.971, 10.078, 15.448], [8.016, 8.585, 14.112], [2.16, 5.804, 21.09], [0.418, 6.785, 15.914], [6.297, 7.556, 21.379], [2.246, 6.677, 15.024], [6.296, 0.555, 21.378], [9.212, 6.834, 14.432], [7.41, 5.805, 21.093], [10.178, 7.561, 22.85], [3.97, 1.437, 14.746], [3.632, 2.305, 22.481], [4.882, 2.311, 20.896], [4.927, 4.06, 22.852], [4.928, 0.557, 22.851], [4.881, 5.814, 20.895], [3.774, 8.566, 12.376], [1.46, 9.837, 15.739], [9.059, 2.086, 14.978], [4.937, 10.126, 14.88], [3.525, 0.94, 18.574], [5.058, 7.949, 13.038], [10.445, 4.833, 15.15], [3.163, 5.37, 14.995], [9.164, 7.033, 17.472], [1.301, 2.498, 16.857], [6.183, 5.947, 17.647], [6.611, 1.333, 12.215], [3.138, 7.927, 15.072], [6.19, 0.563, 19.205], [5.566, 6.619, 14.82], [7.47, 0.334, 18.292], [1.017, 2.506, 14.786], [5.503, 3.041, 16.874]]}, "structure_after_r2SCAN": {"cell_angstrom": [10.5, 10.5, 28.0], "elements": "O Si O Si O O O Si Si Si Si O O O O O O O Si O O O O O O O O Si Si O O O Si Si Si Si O O O O O Si O Si Si O O Si O O O Si Si Si O O Si O O O O O O O O O O Si Si O O Si O O O Hf Hf O O O O Hf Hf O O Hf O O O Hf Hf O Hf O O O O O O Hf Hf Hf O Hf Hf O O O O O O O O O Hf Hf Hf O O O O Hf Hf O O O Hf O O Hf O Hf Hf O Hf O O O O Hf O O O O O Be O Ce O Be O Be O O O O Be O Be Be Ce O", "tags": "000111001000100001110011001000101100001100001110000111111100111110111110122111221122221221111121112222111211111111122221222222111121212122122222111111111111111111", "positions_angstrom": [[5.39, 8.342, 5.726], [2.246, 3.444, 5.81], [2.34, 6.485, 7.794], [3.598, 8.945, 10.828], [9.044, 5.227, 10.522], [4.526, 7.802, 14.612], [1.194, 2.421, 5.093], [0.856, 8.887, 6.309], [7.707, 4.483, 10.006], [4.861, 2.137, 6.425], [2.404, 6.354, 6.165], [0.125, 1.775, 7.418], [9.322, 10.078, 10.466], [1.341, 10.381, 5.871], [5.27, 7.155, 8.042], [6.27, 3.005, 6.437], [5.158, 4.375, 8.285], [3.103, 3.806, 9.704], [2.058, 1.079, 10.942], [9.399, 1.519, 12.393], [3.773, 2.955, 5.518], [7.704, 4.504, 8.32], [6.26, 9.008, 13.267], [4.654, 5.294, 15.223], [3.962, 6.274, 5.796], [1.108, 8.76, 7.906], [2.483, 8.089, 9.992], [6.443, 4.4, 7.29], [5.823, 9.786, 6.34], [7.312, 9.922, 5.751], [6.836, 7.383, 15.46], [1.628, 7.661, 5.57], [5.512, 5.04, 12.188], [6.607, 1.744, 10.663], [0.986, 2.712, 8.398], [5.941, 8.342, 8.898], [6.418, 5.698, 6.297], [5.719, 9.681, 7.969], [6.568, 1.71, 14.805], [3.297, 0.063, 10.682], [4.353, 1.982, 7.976], [0.433, 1.247, 5.914], [5.031, 0.62, 5.866], [8.786, 10.09, 6.304], [9.869, 0.042, 11.932], [7.508, 8.432, 9.324], [5.054, 8.562, 10.209], [1.553, 7.498, 8.808], [9.752, 8.802, 6.041], [9.444, 0.815, 5.452], [1.853, 4.984, 5.475], [2.669, 3.981, 11.254], [0.104, 5.136, 10.098], [8.913, 5.137, 14.489], [0.985, 0.196, 11.76], [2.432, 2.448, 11.844], [7.849, 1.153, 15.703], [5.23, 2.503, 10.29], [0.121, 3.906, 9.045], [8.699, 10.322, 7.919], [7.01, 0.55, 9.697], [6.398, 5.11, 10.797], [5.735, 6.421, 13.005], [0.396, 6.599, 9.478], [1.505, 1.678, 9.544], [2.088, 3.343, 7.409], [1.237, 4.782, 11.251], [8.159, 9.956, 9.376], [4.432, 3.167, 9.058], [7.755, 2.942, 10.562], [5.918, 3.765, 13.158], [5.295, 6.881, 6.44], [8.671, 4.341, 13.121], [7.613, 0.494, 22.842], [7.285, 9.244, 21.029], [4.444, 5.566, 18.768], [7.86, 2.505, 13.201], [0.519, 7.543, 19.255], [10.054, 0.499, 22.791], [4.756, 9.25, 20.833], [3.611, 7.363, 18.517], [1.715, 2.24, 18.597], [0.923, 3.994, 21.318], [2.362, 3.993, 22.844], [4.803, 7.498, 22.791], [8.759, 5.744, 22.418], [8.71, 4.385, 18.345], [7.613, 3.994, 22.846], [2.036, 2.244, 21.03], [4.893, 2.22, 18.664], [7.146, 7.785, 17.389], [2.791, 9.292, 15.46], [7.129, 4.171, 17.329], [5.99, 3.945, 19.202], [2.363, 0.493, 22.844], [8.256, 9.514, 18.215], [0.884, 0.503, 14.874], [0.719, 0.416, 19.054], [7.285, 2.245, 21.031], [3.508, 5.743, 22.419], [3.508, 9.242, 22.418], [6.173, 3.995, 21.319], [7.709, 4.674, 15.502], [10.211, 5.601, 18.72], [10.24, 9.196, 18.509], [2.035, 9.244, 21.029], [1.059, 5.767, 17.309], [6.076, 7.83, 19.191], [9.39, 9.395, 12.965], [3.434, 3.723, 18.66], [0.813, 3.931, 19.262], [5.548, 9.298, 17.047], [2.805, 3.812, 14.656], [7.668, 1.49, 17.275], [4.797, 3.214, 14.857], [0.922, 0.494, 21.318], [8.759, 2.244, 22.419], [10.054, 3.999, 22.788], [10.008, 2.251, 20.834], [0.456, 8.832, 16.566], [7.614, 7.494, 22.843], [0.923, 7.494, 21.316], [8.758, 9.244, 22.418], [2.363, 7.492, 22.842], [10.007, 9.253, 20.832], [10.006, 5.753, 20.832], [4.519, 9.128, 18.726], [3.884, 4.811, 11.949], [7.888, 10.04, 15.42], [7.971, 8.557, 14.074], [2.035, 5.743, 21.029], [0.368, 6.75, 15.861], [6.172, 7.494, 21.318], [2.187, 6.611, 14.956], [6.172, 0.493, 21.317], [9.154, 6.791, 14.394], [7.286, 5.743, 21.032], [10.054, 7.499, 22.789], [3.92, 1.377, 14.682], [3.508, 2.243, 22.42], [4.758, 2.25, 20.835], [4.803, 3.998, 22.791], [4.804, 0.496, 22.79], [4.756, 5.753, 20.834], [3.748, 8.536, 12.365], [1.354, 9.788, 15.664], [8.987, 2.042, 14.967], [4.837, 10.065, 14.836], [3.432, 0.866, 18.513], [5.036, 7.915, 13.013], [10.371, 4.785, 15.128], [3.106, 5.313, 14.942], [9.074, 7.024, 17.444], [1.245, 2.42, 16.786], [6.092, 5.894, 17.586], [6.611, 1.293, 12.182], [3.063, 7.87, 14.969], [6.08, 0.503, 19.146], [5.527, 6.572, 14.786], [7.365, 0.299, 18.25], [0.918, 2.472, 14.719], [5.386, 2.979, 16.811]]}, "run_times": ["melt and quench of 2 cells with the learned potential PET-MAD, 64 runs (162 atoms): 1,854 to 4,591 s each on 4 vCPUs (AMD EPYC, Intel Xeon).", "r²SCAN relaxation, 128 runs (162 atoms): 320 to 6,192 s each on 16 vCPUs (AMD EPYC, Intel Xeon).", "HSE06 single point, 4 runs (162 atoms): 455 to 1,738 s each on 16 vCPUs (AMD EPYC, Intel Xeon)."]}